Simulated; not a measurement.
{"formula": "BaAgAu", "space_group": "P-6m2", "property": "Mössbauer parameters", "of": {"nucleus": "197Au"}, "method": {"name": "r²SCAN", "program": "dft", "known_error": "Those of linear gold(I) were 11 to 38% too small, and those of square-planar gold(III) up to 1.9 mm/s off, most of all where the measured one is near zero."}, "notes": ["Spin–orbit coupling is left out, which can move the gradients at and beside Au. In our tests it moved some heavy elements' by next to nothing, and Bi's in Bi₂Se₃ by over half.", "The line was fitted to shifts from −1.47 to +2.45 mm/s, so one outside that range may be further off."], "structure": {"cell": {"a": 4.834, "c": 4.288}, "sites": [["Ba", "1a", 0, 0, 0], ["Ag", "1d", "1/3", "2/3", 0.5], ["Au", "1f", "2/3", "1/3", 0.5]], "relaxed_in": "r²SCAN", "starting_structure": "a calculated one from the Open Quantum Materials Database"}, "values": {"sites": {"Au": {"isomer_shift_mm_per_s": null, "quadrupole_splitting_mm_per_s": 2.59, "Vzz_1e21_V_per_m2": 24.4, "asymmetry": 0, "Vzz_axis": "along c"}}}, "ground_state": {"method": "r²SCAN", "program": "dft", "energy_above_hull_meV_per_atom": 0, "magnetic_order": "none"}, "notes_on_the_results": {"notes": ["The parameters are for atoms at rest. Velocities are for the γ ray of 77.3 keV. The splitting has the sign of eQVzz, for the ground level's tabulated quadrupole moment Q of +547 mb (Stone, IAEA, INDC(NDS)-0833, 2021).", "At Au the isomer shift comes out as +5.91 mm/s.", "By Löwdin's projections in the DFT code, Au's d orbitals hold 9.76 electrons, and dxy + dx²−y² − (dxz + dyz)/2 − dz² is −0.01, with z along the axis of Vzz. These counts move charge from anions to cations, so they compare only between sites with like neighbours, and to about 0.03 electron. A positive imbalance makes Vzz more positive, but uneven p orbitals, which aren't counted, often outweigh it.", "The isomer shift is against a source in Pt, from the density at the nucleus by a straight line that is fitted to the measured shifts of 12 sites. It misses those by nearly a fifth of their range, so the shift isn't given as a value."]}, "run_times": {"this_property": ["r²SCAN single point with electric field gradients (3 atoms, 13,754 k-points): 2.1 min on 4 vCPUs (Intel Xeon).", "r²SCAN single point with electric field gradients on a coarser k-mesh as a check (3 atoms, 5,491 k-points): 29 s on 4 vCPUs (Intel Xeon).", "r²SCAN single point (3 atoms, 3,136 k-points): 23 s on 4 vCPUs (AMD EPYC).", "Together these used 12 vCPU-minutes."]}}